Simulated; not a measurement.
{"formula": "Y6RhP2S3", "space_group": "C2/m", "property": "optical response and colour of a metal", "method": {"name": "r²SCAN", "program": "dft", "known_error": "In our tests on 21 metals, its reflectance near 633 nm missed the measured one by 4 percentage points in the median, but by 19 to 28 in copper, TiN and AuAl₂, and in an earlier test by 38 in VN."}, "notes": ["The spectrum is that of independent particles, without local fields or spin–orbit coupling. The free electrons' damping isn't calculated, but taken as 0.1 eV. The transitions between bands are smeared by 0.1 eV, and their lifetimes, which would smooth peaks and dips, are left out.", "A reflectance is a flat surface's at normal incidence, and the colour is that of its mirror reflection in daylight. They and ε are means over polarisations. The film is free-standing and has that mean ε, and the sunlight is AM1.5G. The sphere is far smaller than the wavelength, and a value for a range is a mean over photon energy. The dip is the lowest clear local minimum from 390 to 750 nm, and its place is only rough.", "The lowest plasmon is taken as the first energy at which ε₁ rises through zero with an ε₂ under 2, or under 5 if that zero is sharp. The strongest peak of energy loss can lie far higher. Over 8 eV ε₁ often grazes zero, so the plasmon can be many eV wide, and another zero could have counted. Its energy hasn't been tested against measurement."], "values": {"unscreened_plasma_energy_of_free_electrons_eV": 2.41, "least_unscreened_plasma_energy_over_polarisations_eV": 1.81, "polarisation_of_plasmon_and_onset": "in the direction in which the crystal conducts best", "lowest_plasmon_eV": 16.39, "interband_onset_eV": null, "reflectance_percent": {"450 nm": 30, "550 nm": 31, "633 nm": 30, "650 nm": 29}, "permittivity_at_633_nm": {"ε1": 4.1, "ε2": 7.3}, "dip_in_reflectance": {"wavelength_nm": 700, "reflectance_percent": 28}, "interband_ε2": {"0.5 eV": 45, "0.75 eV": 31, "1 eV": 14, "1.25 eV": 9.1, "1.5 eV": 6.7, "2 eV": 7.2, "3 eV": 7.0, "5 eV": 7.5}, "colour_CIELAB": {"L*": 62, "a*": -3, "b*": 1, "C*": 3}, "sunlight_absorbed_by_an_opaque_piece_percent": 59, "daylight_through_a_10_nm_film_percent": 49, "width_of_hyperbolic_range_eV": 0.0, "absorption_of_a_small_sphere_in_water_um2_per_um3": {"400 to 700 nm": 17, "700 to 1350 nm": 14}, "mean_interband_ε2_from_800_to_2500_nm": 19}, "structure": {"cell": {"a": 17.335, "b": 3.949, "c": 8.022, "beta": 103.64}, "sites": [["Y", "4i", 0.1626, 0, 0.0868], ["Y", "4i", 0.1692, 0, 0.579], ["Y", "4i", 0.4994, 0, 0.7541], ["Rh", "2a", 0, 0, 0], ["P", "4i", 0.3337, 0, 0.6652], ["S", "2c", 0, 0, 0.5], ["S", "4i", 0.3303, 0, 0.1674]], "relaxed_in": "r²SCAN", "starting_structure": "a calculated one from the Alexandria database"}, "ground_state": {"method": "r²SCAN", "program": "dft", "energy_above_hull_meV_per_atom": 60, "magnetic_order": "none"}, "notes_on_the_results": {"notes": ["The free electrons' plasma energy is 2.41 eV (2.8 along b, 2.5 along c and 1.8 perpendicular to the bc plane). The plasmon is given for light polarised in the direction in which the crystal conducts best. That polarisation's ε₁ first rises through zero at 1.43 eV, but with an ε₂ of 7.9 that is too damped to count as a plasmon. The lowest zero that is sharp, or has little loss, is the plasmon at 16.39 eV.", "Up to 8 eV, the mean ε₂ of the transitions between bands has local peaks of 7.8 at 2.4 eV and 8.3 at 5.7 eV. For light polarised in the direction in which the crystal conducts best, the ε₂ of the transitions between bands is already over 1 at 0.3 eV, the lowest energy that is looked at, so no onset is given. A clear window, in which it stays under 1 just above the plasmon, is looked for only where the plasmon lies under 5 eV.", "At 633 nm, by axis, ε is 3.1 + 6.6i at 3° from c, 4.1 + 7.2i along b and 5.1 + 8.2i nearly perpendicular to the bc plane. Depending on the polarisation, the reflectance runs from 21 to 38%, a contrast of 16 points by the unrounded values.", "Between 0.5 and 5 eV, a small sphere of it in water absorbs with its most prominent peak at 1.44 eV, where its cross-section for each volume is 18 μm² per μm³ and ε is −2.8 + 7.1i for the polarisation that absorbs most. By 5 eV that cross-section has risen further, to 38. The sphere's plasmon needs ε₁ near −3.5 and a small ε₂.", "From 6.15 eV to 7.13 eV, ε₁ is negative for one polarisation and positive for another, and that is the widest of several such stretches. But to count as hyperbolic it has to be larger in size than ε₂ in both, and no such range is 0.05 eV wide. Within that stretch it comes nearest at 6.69 eV, where ε is −0.73 + 7.2i at 46° from a and 0.64 + 6.3i at 33° from c."]}, "run_times": {"this_property": ["r²SCAN single point with independent-particle optics (12 atoms, 270 k-points, 168 bands, k·p interpolation between the k-points): 65 s on 16 vCPUs (AMD EPYC)."]}}